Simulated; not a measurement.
{"series": "CH2CHO* + O* → CH2CO* + OH*, on the clean faces of conductors", "what_changes": "the face", "about": "These values are gathered from the members' own records, and the series may have further members that aren't given here. A pair of members is compared in the methods that have both. The methods disagree on it if two put it in opposite orders, each by more than any stated margin, and it's otherwise too close to tell if one is within that margin. Signs are counted likewise. A percentage is null where the mean size is within the margin. Agreement between methods doesn't show that they're right.", "quantities": [{"quantity": "the reaction's energy, in eV", "methods_and_checks": ["Plane-wave PAW DFT. rev-vdW-DF2 made the structures and vibrations, from starts that learned potentials proposed, and r²SCAN+rVV10, optB88-vdW and RPBE are single points on those structures. optB88-vdW is close kin to rev-vdW-DF2, so their agreement shows little, and RPBE has no dispersion, so it binds large fragments too weakly. A star marks what is adsorbed. Each fragment is alone in its cell on a clean face, where a film that grows is crowded and rough. Energies are electronic, with no zero-point energy unless they say so. Against 9 binding energies of H, O and small molecules on Ru, Rh and Ir, derived from measurements, the mean absolute error was 0.33 eV (29% of the mean size) in rev-vdW-DF2, 0.49 (43%) in r²SCAN+rVV10, 0.33 (29%) in optB88-vdW and 0.29 (25%) in RPBE. In rev-vdW-DF2, all of them were too strong. RPBE's error is mostly that of NH₃ and two alkanes, which it binds too weakly or not at all. In rev-vdW-DF2, 7 differences between them of over 0.2 eV (0.61 on average) were 25% off, and 100% had the right sign. So rev-vdW-DF2 missed our pass mark (0.2 eV and 25%, with differences under 50% off and 85% right in sign). Trends between faces are barely tested. No measured case had a halogen, a precursor or a large ligand, or was on Mo or a compound."], "members": [{"member": "Ir(111)", "rev-vdW-DF2": -0.12, "r²SCAN+rVV10": -0.16, "optB88-vdW": -0.07, "RPBE": -0.13}, {"member": "Mo(110)", "rev-vdW-DF2": 0.84, "r²SCAN+rVV10": 0.85, "optB88-vdW": 0.83, "RPBE": 0.82}, {"member": "Pt(111)", "rev-vdW-DF2": -0.63, "r²SCAN+rVV10": -0.59, "optB88-vdW": -0.61, "RPBE": -0.78}, {"member": "Ru(0001)", "rev-vdW-DF2": 0.44, "r²SCAN+rVV10": 0.49, "optB88-vdW": 0.45, "RPBE": 0.34}], "agreement": {"margin": 0.05, "all methods but RPBE": {"on_each_member's_sign": {"agree": 4, "disagree": 0}, "on_each_pair's_order": {"agree": 6, "disagree": 0}}, "all methods": {"on_each_member's_sign": {"agree": 4, "disagree": 0}, "on_each_pair's_order": {"agree": 6, "disagree": 0}}, "r²SCAN+rVV10 against rev-vdW-DF2": {"on_each_member's_sign": {"agree": 4, "disagree": 0}, "on_each_pair's_order": {"agree": 6, "disagree": 0}, "mean_difference": 0.015, "mean_absolute_difference_as_percent_of_the_mean_size": 6.9, "mean_absolute_difference_in_changes_between_members_as_percent_of_their_mean_size": 6.0}, "optB88-vdW against rev-vdW-DF2": {"on_each_member's_sign": {"agree": 4, "disagree": 0}, "on_each_pair's_order": {"agree": 6, "disagree": 0}, "mean_difference": 0.0175, "mean_absolute_difference_as_percent_of_the_mean_size": 4.4, "mean_absolute_difference_in_changes_between_members_as_percent_of_their_mean_size": 3.8}, "RPBE against rev-vdW-DF2": {"on_each_member's_sign": {"agree": 4, "disagree": 0}, "on_each_pair's_order": {"agree": 6, "disagree": 0}, "mean_difference": -0.07, "mean_absolute_difference_as_percent_of_the_mean_size": 13.8, "mean_absolute_difference_in_changes_between_members_as_percent_of_their_mean_size": 10.1}}}, {"quantity": "the barrier, as the rise from the reactants to the highest of them, the top and the products, in eV", "methods_and_checks": ["Plane-wave PAW DFT. rev-vdW-DF2 made the structures and vibrations, from starts that learned potentials proposed, and r²SCAN+rVV10, optB88-vdW and RPBE are single points on those structures. optB88-vdW is close kin to rev-vdW-DF2, so their agreement shows little, and RPBE has no dispersion, so it binds large fragments too weakly. A star marks what is adsorbed. Each fragment is alone in its cell on a clean face, where a film that grows is crowded and rough. Energies are electronic, with no zero-point energy unless they say so. Against 15 barriers of small molecules on Ru, Rh, Ir and NiAl, derived from measurements (three are those of functionals that match molecular beams, one of them RPBE), the mean absolute error was 0.41 eV (46% of the mean size) in rev-vdW-DF2, 0.50 (55%) in r²SCAN+rVV10, 0.35 (39%) in optB88-vdW and 0.16 (18%) in RPBE. On average rev-vdW-DF2 put the 7 from the gas 0.56 eV (77%) too low, the 5 splittings on the surface 0.29 eV (31%) too low and the 3 recombinations 0.28 eV (22%) too high. In rev-vdW-DF2, 29 differences between them of over 0.2 eV (0.87 on average) were 58% off, and 86% had the right sign. So rev-vdW-DF2 missed our pass mark (0.2 eV and 25%, with differences under 50% off and 85% right in sign). RPBE met it. Trends between faces are barely tested. No measured case had a halogen, a precursor or a large ligand, or was on Mo or a silicide."], "members": [{"member": "Ir(111)", "rev-vdW-DF2": 1.36, "r²SCAN+rVV10": 1.51, "optB88-vdW": 1.41, "RPBE": 1.4}, {"member": "Mo(110)", "rev-vdW-DF2": 1.61, "r²SCAN+rVV10": 1.69, "optB88-vdW": 1.66, "RPBE": 1.64}, {"member": "Pt(111)", "rev-vdW-DF2": 1.17, "r²SCAN+rVV10": 1.37, "optB88-vdW": 1.19, "RPBE": 1.06}, {"member": "Ru(0001)", "rev-vdW-DF2": 1.39, "r²SCAN+rVV10": 1.47, "optB88-vdW": 1.44, "RPBE": 1.34}], "agreement": {"margin": 0.05, "all methods but RPBE": {"on_each_member's_sign": {"agree": 4, "disagree": 0}, "on_each_pair's_order": {"agree": 5, "disagree": 0, "too_close_to_tell": 1}}, "all methods": {"on_each_member's_sign": {"agree": 4, "disagree": 0}, "on_each_pair's_order": {"agree": 5, "disagree": 0, "too_close_to_tell": 1}}, "r²SCAN+rVV10 against rev-vdW-DF2": {"on_each_member's_sign": {"agree": 4, "disagree": 0}, "on_each_pair's_order": {"agree": 5, "disagree": 0, "too_close_to_tell": 1}, "mean_difference": 0.128, "mean_absolute_difference_as_percent_of_the_mean_size": 9.2, "mean_absolute_difference_in_changes_between_members_as_percent_of_their_mean_size": 31.9}, "optB88-vdW against rev-vdW-DF2": {"on_each_member's_sign": {"agree": 4, "disagree": 0}, "on_each_pair's_order": {"agree": 5, "disagree": 0, "too_close_to_tell": 1}, "mean_difference": 0.0425, "mean_absolute_difference_as_percent_of_the_mean_size": 3.1, "mean_absolute_difference_in_changes_between_members_as_percent_of_their_mean_size": 6.7}, "RPBE against rev-vdW-DF2": {"on_each_member's_sign": {"agree": 4, "disagree": 0}, "on_each_pair's_order": {"agree": 5, "disagree": 0, "too_close_to_tell": 1}, "mean_difference": -0.0225, "mean_absolute_difference_as_percent_of_the_mean_size": 4.2, "mean_absolute_difference_in_changes_between_members_as_percent_of_their_mean_size": 39.3}}}]}